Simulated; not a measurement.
{"formula": "Tl2CuHgBr6", "space_group": "C2/m", "property": "magnetic ground state among collinear orders", "method": {"name": "r²SCAN+rVV10", "program": "dft", "known_error": "On insulators without a U in our tests, it told rightly whether a magnet has a net moment or is an antiferromagnet in 124 of 135, missed measured ordered moments by 0.4 μB on average, and gave an order to 9 of 22 that really have none. Its competing phases and elements may have used any of our builds. Put on one zero, their energies agreed within 0.13 meV per atom in nine of ten, but about one magnetic run in fifty ended in another state."}, "notes": ["The moments are spins alone, and a site's is that within a sphere whose radius is about 0.4 of its atom's shortest bond.", "A label such as Br2 counts that element's sites, in the structure's order.", "The values with spin–orbit coupling rest on a further run, with no atom moved and the spins started along c. All the others leave it out.", "r²SCAN binds monovalent Cu in halides too weakly against divalent Cu and the metal, by 0.3 to 0.5 eV for each Cu atom in our tests against measurement. So it makes the real CuCl, CuBr and CuI unstable, and halides with less Cu too stable.", "Without a U, the gap in r²SCAN+rVV10 of a compound with moments on an open d shell can be several times too narrow."], "caution": "Some of these results are doubtful; see the notes after them.", "values": {"magnetic_order": "antiferromagnetic", "kind_of_order_is_decided_in_this_method": true, "net_moment_μB_per_formula_unit": 0.0, "site_moments_μB": {"Cu": [0.46, -0.46], "Br2": [0.08, -0.08]}, "with_spin_orbit": {"sizes_of_spin_moments_μB": {"Cu": 0.45}}, "without_it_on_the_same_k_points": {"sizes_of_spin_moments_μB": {"Cu": 0.46}}, "list_of_orders": [{"order": "the ground state's order (spins opposed in half of the Cu–Cu pairs at 7.02 Å and none at 8.12 Å)", "energy_meV_per_magnetic_atom": -10.8}, {"order": "spins opposed in half of the Cu–Cu pairs at 7.02 Å and all at 8.12 Å", "energy_meV_per_magnetic_atom": -7.5}, {"order": "spins opposed in all of the Cu–Cu pairs at 7.02 Å and all at 8.12 Å", "energy_meV_per_magnetic_atom": -3.2}, {"order": "spins opposed in none of the Cu–Cu pairs at 7.02 Å and all at 8.12 Å", "energy_meV_per_magnetic_atom": -2.6}, {"order": "parallel spins", "energy_meV_per_magnetic_atom": 0}]}, "structure": {"cell": {"a": 12.045, "b": 7.21, "c": 8.158, "beta": 120.41}, "sites": [["Tl", "4i", 0.2799, 0, 0.7916], ["Cu", "2a", 0, 0, 0], ["Hg", "2d", 0, 0.5, 0.5], ["Br", "4i", 0.263, 0, 0.359], ["Br", "8j", 0.0505, 0.2369, 0.836]], "relaxed_in": "r²SCAN+rVV10", "starting_structure": "a calculated one from the Alexandria database"}, "ground_state": {"method": "r²SCAN+rVV10", "program": "dft", "energy_above_hull_meV_per_atom": 27}, "notes_on_the_results": {"notes": ["By their coarse meshes of k-points, the list's energies can be several meV off.", "Spins are opposed in half of the Cu–Cu pairs at 7.02 Å and in all at 7.21 Å. The spins form alternating (110) layers, 5.9 Å apart. With its spins parallel, the net moment is 1.00 μB per formula unit, which counts the spin outside the spheres too.", "This is the lowest state found from 11 collinear starts. The list's distances and energies, per Cu, are from rougher runs with fewer k-points, on the structure relaxed from parallel spins. With the two compared states relaxed and with the full k-points, this state lies 11.5 meV per Cu below parallel spins. The list leaves out further states, from +1.5 up."]}}